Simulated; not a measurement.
{"series": "Wet etching by HF, with 2 further water molecules: MO₂(OH)–OMO₂OH", "what_changes": "the element M", "about": "These values are gathered from the members' own records, and the series may have further members that aren't given here. A pair of members is compared in the methods that have both. The methods disagree on it if two put it in opposite orders, each by more than any stated margin, and it's otherwise too close to tell if one is within that margin. Signs are counted likewise. A percentage is null where the mean size is within the margin. Agreement between methods doesn't show that they're right.", "quantities": [{"quantity": "the free-energy barrier at 25 °C, in kJ/mol, as the largest rise from the separate reactants, their complex or an intermediate", "methods_and_checks": ["Each cluster is a free molecule, whose name gives the bond that breaks after a dash, or as atoms 1 and 2 of its SMILES, and one step's rate isn't a film's etch rate. The functionals' values are def2-TZVPD single points by PySCF 2.15.1, in SMD water unless another continuum is named, on B3LYP-D4's structures, which a learned potential proposed, and with B3LYP-D4's vibrations. Any CCSD(T) is Psi4 1.11's DLPNO, with MP2's correction to the basis limit and ωB97M-V's solvation. The separate reactants are the cluster alone, and the etchant with its waters, each at 1 mol/L but for water, which is pure. Every method's barrier is along the path whose top is the lowest found by ωB97M-V, though it may start from a minimum beside that path, and every method's highest free energy is on that same path, which needn't be the lowest by the other methods. These calculations missed their check against measurements. ωB97M-V's barriers are 13 kJ/mol (17%) off on average for molecules in water, and order 49 of 53 clearly different pairs rightly, but its differences are about as far off as the measured ones are large. Against films' etch rates it's 27 kJ/mol (30%) off for Si, Ge and their compounds, and 44 (54%) too low for metals' oxides. It orders only 24 of 35 clear pairs of films rightly, and wrongly makes nitride faster than silica in dilute HF, and Ge slower than Si in H₂O₂.", "A metal starts with at most four neighbours here, fewer than it has in many solids, and so may react far more easily than its film. Its levels include its uptake of water, which is taken to be fast, so they aren't like for like with a nonmetal's. It can take up only the case's own few waters, which it shares with any second metal, so it may still have too few."], "members": [{"member": "MoO₂(OH)–OMoO₂OH", "note": "Binding first.", "ωB97M-V": 45.6, "PBE0-D3(BJ)": 45.9, "r²SCAN-D4": 40.8, "LC-ωPBE-D3(BJ)": 46.3, "ωB97M-V in C-PCM": 33.8}, {"member": "WO₂(OH)–OWO₂OH", "note": "Binding first. Its record lists a doubt.", "ωB97M-V": 46.0, "PBE0-D3(BJ)": 48.5, "r²SCAN-D4": 47.1, "LC-ωPBE-D3(BJ)": 45.7, "ωB97M-V in C-PCM": 50.1}], "agreement": {"margin": 4.0, "all methods": {"on_each_member's_sign": {"agree": 2, "disagree": 0}, "on_each_pair's_order": {"agree": 0, "disagree": 0, "too_close_to_tell": 1}}, "PBE0-D3(BJ) against ωB97M-V": {"on_each_member's_sign": {"agree": 2, "disagree": 0}, "on_each_pair's_order": {"agree": 0, "disagree": 0, "too_close_to_tell": 1}, "mean_difference": 1.4, "mean_absolute_difference_as_percent_of_the_mean_size": 3.1, "mean_absolute_difference_in_changes_between_members_as_percent_of_their_mean_size": null}, "r²SCAN-D4 against ωB97M-V": {"on_each_member's_sign": {"agree": 2, "disagree": 0}, "on_each_pair's_order": {"agree": 0, "disagree": 0, "too_close_to_tell": 1}, "mean_difference": -1.85, "mean_absolute_difference_as_percent_of_the_mean_size": 6.4, "mean_absolute_difference_in_changes_between_members_as_percent_of_their_mean_size": null}, "LC-ωPBE-D3(BJ) against ωB97M-V": {"on_each_member's_sign": {"agree": 2, "disagree": 0}, "on_each_pair's_order": {"agree": 0, "disagree": 0, "too_close_to_tell": 1}, "mean_difference": 0.2, "mean_absolute_difference_as_percent_of_the_mean_size": 1.1, "mean_absolute_difference_in_changes_between_members_as_percent_of_their_mean_size": null}, "ωB97M-V in C-PCM against ωB97M-V": {"on_each_member's_sign": {"agree": 2, "disagree": 0}, "on_each_pair's_order": {"agree": 0, "disagree": 0, "too_close_to_tell": 1}, "mean_difference": -3.85, "mean_absolute_difference_as_percent_of_the_mean_size": 17.4, "mean_absolute_difference_in_changes_between_members_as_percent_of_their_mean_size": null}}}, {"quantity": "the path's highest free energy above the separate reactants at 25 °C, in kJ/mol", "methods_and_checks": ["Each cluster is a free molecule, whose name gives the bond that breaks after a dash, or as atoms 1 and 2 of its SMILES, and one step's rate isn't a film's etch rate. The functionals' values are def2-TZVPD single points by PySCF 2.15.1, in SMD water unless another continuum is named, on B3LYP-D4's structures, which a learned potential proposed, and with B3LYP-D4's vibrations. Any CCSD(T) is Psi4 1.11's DLPNO, with MP2's correction to the basis limit and ωB97M-V's solvation. The separate reactants are the cluster alone, and the etchant with its waters, each at 1 mol/L but for water, which is pure. Every method's barrier is along the path whose top is the lowest found by ωB97M-V, though it may start from a minimum beside that path, and every method's highest free energy is on that same path, which needn't be the lowest by the other methods. These calculations missed their check against measurements. ωB97M-V's barriers are 13 kJ/mol (17%) off on average for molecules in water, and order 49 of 53 clearly different pairs rightly, but its differences are about as far off as the measured ones are large. Against films' etch rates it's 27 kJ/mol (30%) off for Si, Ge and their compounds, and 44 (54%) too low for metals' oxides. It orders only 24 of 35 clear pairs of films rightly, and wrongly makes nitride faster than silica in dilute HF, and Ge slower than Si in H₂O₂.", "A metal starts with at most four neighbours here, fewer than it has in many solids, and so may react far more easily than its film. Its levels include its uptake of water, which is taken to be fast, so they aren't like for like with a nonmetal's. It can take up only the case's own few waters, which it shares with any second metal, so it may still have too few."], "members": [{"member": "MoO₂(OH)–OMoO₂OH", "ωB97M-V": 26.9, "PBE0-D3(BJ)": 34.6, "r²SCAN-D4": 15.9, "LC-ωPBE-D3(BJ)": 31.8, "ωB97M-V in C-PCM": 12.1}, {"member": "WO₂(OH)–OWO₂OH", "ωB97M-V": 2.4, "PBE0-D3(BJ)": 15.1, "r²SCAN-D4": -1.1, "LC-ωPBE-D3(BJ)": 4.4, "ωB97M-V in C-PCM": -12.3}], "agreement": {"margin": 4.0, "all methods": {"on_each_member's_sign": {"agree": 1, "disagree": 1}, "on_each_pair's_order": {"agree": 1, "disagree": 0}}, "PBE0-D3(BJ) against ωB97M-V": {"on_each_member's_sign": {"agree": 1, "disagree": 0, "too_close_to_tell": 1}, "on_each_pair's_order": {"agree": 1, "disagree": 0}, "mean_difference": 10.2, "mean_absolute_difference_as_percent_of_the_mean_size": 69.6, "mean_absolute_difference_in_changes_between_members_as_percent_of_their_mean_size": 20.4}, "r²SCAN-D4 against ωB97M-V": {"on_each_member's_sign": {"agree": 1, "disagree": 0, "too_close_to_tell": 1}, "on_each_pair's_order": {"agree": 1, "disagree": 0}, "mean_difference": -7.25, "mean_absolute_difference_as_percent_of_the_mean_size": 49.5, "mean_absolute_difference_in_changes_between_members_as_percent_of_their_mean_size": 30.6}, "LC-ωPBE-D3(BJ) against ωB97M-V": {"on_each_member's_sign": {"agree": 1, "disagree": 0, "too_close_to_tell": 1}, "on_each_pair's_order": {"agree": 1, "disagree": 0}, "mean_difference": 3.45, "mean_absolute_difference_as_percent_of_the_mean_size": 23.5, "mean_absolute_difference_in_changes_between_members_as_percent_of_their_mean_size": 11.8}, "ωB97M-V in C-PCM against ωB97M-V": {"on_each_member's_sign": {"agree": 1, "disagree": 0, "too_close_to_tell": 1}, "on_each_pair's_order": {"agree": 1, "disagree": 0}, "mean_difference": -14.8, "mean_absolute_difference_as_percent_of_the_mean_size": 100.7, "mean_absolute_difference_in_changes_between_members_as_percent_of_their_mean_size": 0.4}}}, {"quantity": "the free energy of the whole reaction with the neutral reagent, between separate molecules with no explicit water at 25 °C, in kJ/mol", "methods_and_checks": ["Each cluster is a free molecule, whose name gives the bond that breaks after a dash, or as atoms 1 and 2 of its SMILES, and one step's rate isn't a film's etch rate. The functionals' values are def2-TZVPD single points by PySCF 2.15.1, in SMD water unless another continuum is named, on B3LYP-D4's structures, which a learned potential proposed, and with B3LYP-D4's vibrations. Any CCSD(T) is Psi4 1.11's DLPNO, with MP2's correction to the basis limit and ωB97M-V's solvation. The separate reactants are the cluster alone, and the etchant with its waters, each at 1 mol/L but for water, which is pure.", "Against eight measured equilibria, ωB97M-V's net reactions are 28 kJ/mol (109%) too favourable for the four in which HF replaces a borate's OH, and 6 (47%) off on average for the rest.", "Against the NBS tables (Wagman et al., J. Phys. Chem. Ref. Data 11, Suppl. 2, 1982), ωB97M-V in SMD hydrates a lone HF 14 kJ/mol (43%) too weakly, and a water 4 kJ/mol (16%) too strongly, which by itself makes the side with HF too high."], "members": [{"member": "MoO₂(OH)–OMoO₂OH", "ωB97M-V": -15.1, "PBE0-D3(BJ)": -8.4, "r²SCAN-D4": -15.9, "LC-ωPBE-D3(BJ)": -12.6, "CCSD(T)": 0.5, "ωB97M-V in C-PCM": -13.3}, {"member": "WO₂(OH)–OWO₂OH", "ωB97M-V": -12.1, "PBE0-D3(BJ)": -7.8, "r²SCAN-D4": -14.9, "LC-ωPBE-D3(BJ)": -10.4, "CCSD(T)": 1.3, "ωB97M-V in C-PCM": -11.5}], "agreement": {"margin": 4.0, "all methods": {"on_each_member's_sign": {"agree": 0, "disagree": 0, "too_close_to_tell": 2}, "on_each_pair's_order": {"agree": 0, "disagree": 0, "too_close_to_tell": 1}}, "PBE0-D3(BJ) against ωB97M-V": {"on_each_member's_sign": {"agree": 2, "disagree": 0}, "on_each_pair's_order": {"agree": 0, "disagree": 0, "too_close_to_tell": 1}, "mean_difference": 5.5, "mean_absolute_difference_as_percent_of_the_mean_size": 40.4, "mean_absolute_difference_in_changes_between_members_as_percent_of_their_mean_size": null}, "r²SCAN-D4 against ωB97M-V": {"on_each_member's_sign": {"agree": 2, "disagree": 0}, "on_each_pair's_order": {"agree": 0, "disagree": 0, "too_close_to_tell": 1}, "mean_difference": -1.8, "mean_absolute_difference_as_percent_of_the_mean_size": 13.2, "mean_absolute_difference_in_changes_between_members_as_percent_of_their_mean_size": null}, "LC-ωPBE-D3(BJ) against ωB97M-V": {"on_each_member's_sign": {"agree": 2, "disagree": 0}, "on_each_pair's_order": {"agree": 0, "disagree": 0, "too_close_to_tell": 1}, "mean_difference": 2.1, "mean_absolute_difference_as_percent_of_the_mean_size": 15.4, "mean_absolute_difference_in_changes_between_members_as_percent_of_their_mean_size": null}, "CCSD(T) against ωB97M-V": {"on_each_member's_sign": {"agree": 0, "disagree": 0, "too_close_to_tell": 2}, "on_each_pair's_order": {"agree": 0, "disagree": 0, "too_close_to_tell": 1}, "mean_difference": 14.5, "mean_absolute_difference_as_percent_of_the_mean_size": 106.6, "mean_absolute_difference_in_changes_between_members_as_percent_of_their_mean_size": null}, "ωB97M-V in C-PCM against ωB97M-V": {"on_each_member's_sign": {"agree": 2, "disagree": 0}, "on_each_pair's_order": {"agree": 0, "disagree": 0, "too_close_to_tell": 1}, "mean_difference": 1.2, "mean_absolute_difference_as_percent_of_the_mean_size": 8.8, "mean_absolute_difference_in_changes_between_members_as_percent_of_their_mean_size": null}}}]}